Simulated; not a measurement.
{"step": "cyclo[C(CH3)N(CH3)SiN(CH3)]* → SiN(C(CH3)(NCH3))(CH3)*", "face": "Ir(111)", "about": "Part of a network of reactions for the thermal atomic layer deposition of Ir on itself. The slab was cut from the crystal at rev-vdW-DF2's lattice (a = 3.859 Å), and is 11.1 Å thick, with its lowest 67% of atoms held. In rev-vdW-DF2's tests of this slab with Cl, CO and an adatom, a finer k-mesh than the energies' moved an energy of adsorption by up to 0.02 eV (1.0%), a wider cell (where the site was the same) by 0.05 eV (2.3%), and more held layers by 0.06 eV (2.9%), where the percentages are of those energies' mean size.", "method": "Plane-wave PAW DFT in our DFT code. rev-vdW-DF2 made the structures and vibrations, from starts that learned potentials proposed, and r²SCAN+rVV10, optB88-vdW and RPBE are single points on those structures. optB88-vdW is close kin to rev-vdW-DF2, so their agreement shows little, and RPBE has no dispersion, so it binds large fragments too weakly. A star marks what is adsorbed. Each fragment is alone in its cell on a clean face, where a film that grows is crowded and rough. Energies are electronic, with no zero-point energy unless they say so. The slab is Ir96, with its lowest 64 atoms held, in a cell of 1.03 nm² by 30 Å, with a dipole correction. Its k-mesh is 2×2 shifted for structures and 3×3 shifted for energies, which are extrapolated from a Gaussian smearing of 0.2 eV. Each energy had a search for lower electronic states. rev-vdW-DF2's also tested for a magnet, and the other methods have spin only where it found one. Wavenumbers are with the slab held still, so by the reduced mass the stretch of a bond to one of its atoms is too low, by up to about half where that atom is much the lighter. Reactants and products are each at their lowest found, and apart, from runs that aren't among those timed here. Atoms count as bonded within 1.22 times the sum of their covalent radii plus 0.1 Å, and hollows of different stacking aren't told apart.", "search": "The learned potential PET-MAD began 18 scans and 40 guesses with the bonds half made, and refined the lowest, which it also tried at 24 other places. Another learned potential climbed from 32 copies of the lowest tops. DFT tried 2 of the lowest paths, and a lower one may exist. Moves between sites and conformers are taken to be faster than the step. One calculator jumped between all these structures, which is the likely cause of any warning on its trajectory's energy.", "known_errors": ["Against 15 barriers of small molecules on Ru, Rh, Ir and NiAl, derived from measurements (three are those of functionals that match molecular beams, one of them RPBE), the mean absolute error was 0.41 eV (46% of the mean size) in rev-vdW-DF2, 0.50 (55%) in r²SCAN+rVV10, 0.35 (39%) in optB88-vdW and 0.16 (18%) in RPBE. On average rev-vdW-DF2 put the 7 from the gas 0.56 eV (77%) too low, the 5 splittings on the surface 0.29 eV (31%) too low and the 3 recombinations 0.28 eV (22%) too high. In rev-vdW-DF2, 29 differences between them of over 0.2 eV (0.87 on average) were 58% off, and 86% had the right sign. So rev-vdW-DF2 missed our pass mark (0.2 eV and 25%, with differences under 50% off and 85% right in sign). RPBE met it. Trends between faces are barely tested. No measured case had a halogen, a precursor or a large ligand, or was on Mo or a silicide.", "A random 162 steps were searched again on PET-MAD alone, about three times as hard and from another seed. In rev-vdW-DF2 its top was over 0.1 eV lower (about 14% of a typical barrier) in 24, and that much higher in 11. Only 10 of the lower ones were converged saddles that lead to the products, and those were at most 0.5 eV lower.", "As a test of the program alone, VASP made r²SCAN+rVV10 single points on the same structures for 1099 steps of smaller fragments without spin. Its barriers differed from our DFT code's by a mean 0.004 eV (0.6% of their mean size), and by at most 0.03."], "outcome": "The top is a saddle that was converged on DFT's forces, with a negative curvature along its mode. DFT relaxations from its two sides gave the structures before and after it. Those could stop at 0.05 eV/Å, so either may be a shelf and no true minimum.", "top_above_the_reactants_eV": {"rev-vdW-DF2": 0.6, "r²SCAN+rVV10": 0.68, "optB88-vdW": 0.58, "RPBE": 0.59, "range": "0.10 eV, 16% of their mean size (0.10 eV without RPBE)"}, "reaction_energy_eV": {"rev-vdW-DF2": -0.07, "r²SCAN+rVV10": -0.17, "optB88-vdW": -0.15, "RPBE": -0.7, "range": "0.63 eV, 231% of their mean size (0.10 eV without RPBE)", "signs": "agree"}, "rates": {"about": "By transition-state theory, at kT/h over the highest in free energy of the top and the two sides, with no tunnelling, diffusion or count of equivalent paths. Where two fragments meet, a constant is per site, and is to be multiplied by both coverages. The adsorbate's atoms vibrate harmonically on a rigid slab, with imaginary modes and those under 50 cm⁻¹ raised to that, which understates the entropy of what is loosely bound.", "°C": [200, 300, 400], "forward": {"rev-vdW-DF2_zero_point_change_to_the_top_eV": -0.04, "rev-vdW-DF2_prefactor_over_the_top_at_300_°C_per_s": "6.0e+12", "log10_rate_constant_per_s": {"rev-vdW-DF2": [6.8, 7.9, 8.6], "r²SCAN+rVV10": [5.9, 7.1, 8.0], "optB88-vdW": [6.9, 8.0, 8.7], "RPBE": [6.9, 7.9, 8.7], "range": [1.0, 0.9, 0.7], "range_without_RPBE": [1.0, 0.9, 0.7]}}, "backward": {"rev-vdW-DF2_zero_point_change_to_the_top_eV": -0.07, "rev-vdW-DF2_prefactor_over_the_top_at_300_°C_per_s": "4.2e+11", "log10_rate_constant_per_s": {"rev-vdW-DF2": [5.3, 6.4, 7.2], "r²SCAN+rVV10": [3.3, 4.7, 5.8], "optB88-vdW": [4.5, 5.8, 6.7], "RPBE": [-1.4, 0.9, 2.5], "range": [6.7, 5.5, 4.7], "range_without_RPBE": [2.0, 1.7, 1.4]}}}, "in_rev-vdW-DF2": {"apart": {"cyclo[C(CH3)N(CH3)SiN(CH3)]*": "C to 1 Ir; N to 1 Ir (×2); Si to 3 Ir", "SiN(C(CH3)(NCH3))(CH3)*": "N to 1 Ir; Si to 3 Ir"}, "along_the_path": {"before": {"eV_against_the_top_on_the_structures_mesh": -0.58, "parting_N6–Si11_Å": 1.88, "bonded": "C to 1 Ir; N to 1 Ir (×2); Si to 3 Ir"}, "top": {"eV_against_the_top_on_the_structures_mesh": 0.0, "parting_N6–Si11_Å": 2.48, "bonded": "C to 1 Ir; N to 1 Ir (×2); Si to 3 Ir"}, "after": {"eV_against_the_top_on_the_structures_mesh": -0.17, "parting_N6–Si11_Å": 3.1, "bonded": "C to 1 Ir; N to 1 Ir (×2); Si to 3 Ir"}}, "at_the_top": {"bonds_to_the_slab_Å": {"C5–Ir(s)": [2.23], "N6–Ir(s)": [2.03], "Si11–Ir(s)": [2.34, 2.49, 2.75], "N12–Ir(s)": [2.11]}, "own_bonds_Å": {"C1–C5": 1.51, "C5–N6": 1.45, "N6–C7": 1.46, "C5–N12": 1.49, "Si11–N12": 1.9, "N12–C13": 1.47}, "bader_charge_e": 0.39, "bader_charges_e": {"C1": 0.03, "C5": 0.49, "N6": -0.97, "C7": 0.33, "Si11": 1.2, "N12": -1.21, "C13": 0.3}, "work_function_eV": {"clean": 5.75, "with_it": 4.37}, "d_band_centre_of_the_bonded_atoms_when_clean_eV": -2.13, "largest_move_of_a_slab_atom_Å": 0.2, "wavenumbers_cm-1": "191i 88 121 133 181 224 235 256 277 296 311 329 340 352 365 447 507 569 612 724 808 1003 1010 1067 1072 1079 1104 1127 1139 1199 1346 1378 1384 1400 1406 1416 1423 1431 1443 2864 2875 2906 2953 2960 3002 3006 3011 3042", "structure_Å": "C1 0.00 0.00 3.28; H2 -0.48 0.19 4.26; H3 0.27 -1.06 3.22; H4 0.93 0.58 3.23; C5 -0.90 0.39 2.13; N6 -1.30 1.78 2.05; C7 -0.76 2.74 3.01; H8 -1.28 3.70 2.85; H9 -0.95 2.41 4.04; H10 0.32 2.91 2.87; Si11 -3.63 0.96 1.92; N12 -2.22 -0.30 2.09; C13 -2.38 -1.54 2.85; H14 -1.66 -2.31 2.51; H15 -3.40 -1.93 2.67; H16 -2.24 -1.34 3.92; Ir(s) 0.07 -0.12 0.19; Ir(s) -1.26 2.26 0.07; Ir(s) -2.61 -0.26 0.01; Ir(s) -4.02 2.29 0.03; Ir(s) -5.37 -0.15 0.11"}}, "run_times": ["a search for a fragment's poses with the learned potential PET-MAD (112 atoms): 978 s on 16 vCPUs (Intel Xeon).", "a search for a step's saddles with the learned potential PET-MAD (112 atoms): 1,284 s on 16 vCPUs (AMD EPYC).", "rev-vdW-DF2 search for a saddle and its ends in our DFT code, with the learned potential PET-MAD choosing the steps (112 atoms): 848 s on 16 vCPUs (AMD EPYC).", "rev-vdW-DF2 relaxation of a slab in our DFT code (96 atoms): 58 s on 16 vCPUs (AMD EPYC).", "rev-vdW-DF2 single point on a slab in our DFT code, with a search for lower electronic states, 3 runs (96 to 112 atoms): 37 to 1,397 s each on 16 vCPUs (AMD EPYC, Intel Xeon).", "r²SCAN+rVV10 single point on a slab in our DFT code, with a search for lower electronic states, 2 runs (96 to 112 atoms): 276 to 403 s each on 16 vCPUs (AMD EPYC, Intel Xeon).", "optB88-vdW single point on a slab in our DFT code, with a search for lower electronic states, 2 runs (96 to 112 atoms): 70 to 121 s each on 16 vCPUs (AMD EPYC).", "RPBE single point on a slab in our DFT code, with a search for lower electronic states, 2 runs (96 to 112 atoms): 52 to 86 s each on 16 vCPUs (AMD EPYC, Intel Xeon).", "searches for saddles and their ends with a learned potential, and not DFT (112 atoms): 20 s on one shared H100.", "rev-vdW-DF2 force constants of an adsorbate by finite differences in our DFT code, 3 runs (112 atoms): 783 to 2,736 s each on 16 vCPUs (AMD EPYC, Intel Xeon)."]}